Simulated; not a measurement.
{"formula": "BaIr2Ge2", "space_group": "Fddd", "property": "band gap", "method": {"name": "HSE06, without phonons or spin–orbit coupling", "program": "dft", "known_error": "In our tests HSE06 closed several narrow gaps, of up to 0.3 eV, and an optical one of 0.75 eV. A zero can also be false where the real crystal has a lower symmetry."}, "structure": {"origin_choice": 2, "cell": {"a": 6.454, "b": 10.559, "c": 12.738}, "sites": [["Ba", "8a", 0.125, 0.125, 0.125], ["Ir", "16g", 0.125, 0.125, 0.5061], ["Ge", "16f", 0.125, 0.4425, 0.125]], "relaxed_in": "r²SCAN", "starting_structure": "a calculated one from the Alexandria database"}, "values": {"band_gap_eV": 0.0, "band_gap_with_spin_orbit_eV": null}, "ground_state": {"method": "r²SCAN", "program": "dft", "energy_above_hull_meV_per_atom": 44, "band_gap_eV": 0.0, "band_gap_with_spin_orbit_eV": 0.0, "magnetic_order": "none"}, "notes_on_the_results": {"notes": ["HSE06 with spin–orbit coupling wasn't run, since so plain a metal would have no gap with it either.", "The remaining notes are on the crystal's structure and ground state.", "The crystal lies 44 meV per atom above another structure of this formula, one built by analogy with a form of BaIr₂Si₂, in space group P2_1/c."]}, "run_times": {"this_property": ["HSE06 single point with band energies (10 atoms, 105 k-points, bands at 11 k-points): 53 s on 16 vCPUs (Intel Xeon)."]}}